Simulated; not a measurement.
{"formula": "SrCaMnS3", "space_group": "Pnma", "property": "orbital make-up of the electronic states", "method": {"name": "r²SCAN, with Löwdin's projections of the states", "program": "our DFT code", "known_error": "In our tests on 61 crystals, our DFT code and VASP agreed within 0.05 eV on a centre and 1 point on a share nine times in ten, but another choice of orbitals often changes a share by 10 to 60% of itself, and typically moves a centre by 0.1 eV, or by 0.3 for an early metal's d and 0.7 for a metal's p."}, "notes": ["Our DFT code projects the states on free atoms' orbitals, made orthogonal by Löwdin's method, and our own script averages over energy, so counts and shares are approximate.", "A shell's centre is the mean energy of the middle 80% of its filled states, over all its element's atoms, and its marks are the means around their 10% and 90% points. Its count includes its share of the bonds, so a formally empty shell has one too.", "Energies are from the valence-band top, and states are counted down to −12 eV, or −17 for S 3p. A shell may have gaps between its marks, so its centre is a mean and needn't be a level. Weight in a distant band can pull a mark far out, and the centre too.", "The shares of the highest filled and the lowest empty state are means over any states that are degenerate with them. Those within 0.3 eV can differ, since a flatter band nearby can outweigh that state.", "The rest of the states lies in shells that aren't named, such as most elements' outer s, or in no orbital, as between the atoms. Most metals' empty p shells aren't projected on, so their neighbours' counts and shares take in part of that weight.", "The empty d shells of Sr and Ca are projected on for the shares, and not for the counts.", "The d shells of Sr and Ca are wide enough to take in part of the neighbours' states, so their weight in the filled states can be too high.", "The remaining notes are on the crystal's structure and ground state.", "r²SCAN can choose the wrong magnetic order, or give one to a crystal that really has none."], "caution": "The crystal's structure or ground state is in some doubt; see the notes after the results.", "structure": {"cell": {"a": 8.466, "b": 4.063, "c": 15.875}, "sites": [["Sr", "4c", 0.0884, 0.25, 0.2125], ["Ca", "4c", 0.2311, 0.25, 0.9547], ["Mn", "4c", 0.1104, 0.25, 0.6263], ["S", "4c", 0.0272, 0.25, 0.4039], ["S", "4c", 0.1732, 0.25, 0.7747], ["S", "4c", 0.3668, 0.25, 0.5645]], "relaxed_in": "r²SCAN", "starting_structure": "a calculated one from the Open Quantum Materials Database"}, "values": {"filled_shells": {"Mn 3d": {"electrons_per_atom": 5.4, "centre_eV": -2.32, "lower_mark_eV": -3.7, "upper_mark_eV": -0.5}, "S 3p": {"electrons_per_atom": 5.3, "centre_eV": -2.25, "lower_mark_eV": -3.8, "upper_mark_eV": -0.7}}, "shares_within_0.3_eV_of_the_valence_band_top_percent": {"S 3p": 61, "Mn 3d": 30, "Ca 3d": 3, "Sr 4d": 2, "the rest": 3}, "shares_within_0.3_eV_of_the_conduction_band_bottom_percent": {"Mn 3d": 48, "Ca 3d": 20, "Sr 4d": 15, "S 3p": 4, "the rest": 14}, "shares_of_the_highest_filled_state_percent": {"S 3p": 69, "Mn 3d": 25, "Ca 3d": 2, "Sr 4d": 1, "the rest": 3}, "shares_of_the_lowest_empty_state_percent": {"Sr 4d": 37, "Mn 3d": 24, "Ca 3d": 23, "S 3p": 3, "the rest": 13}}, "ground_state": {"method": "r²SCAN", "program": "our DFT code", "energy_above_hull_meV_per_atom": 63, "magnetic_order": "antiferromagnetic"}, "notes_on_the_results": {"notes": ["The remaining notes are on the crystal's structure and ground state.", "Without a U, the gap in r²SCAN of a compound with moments on an open d shell can be several times too narrow."]}, "run_times": {"this_property": ["Our DFT code, r²SCAN single point with density of states, 2 runs (48 atoms, 3×3×3 k-mesh, 196-point k-mesh for the density of states, spin-polarised): 8.9 to 9.2 min each on 16 vCPUs (Intel Xeon).", "Of these, the runs added for the analysis of the shells (methods run: r²SCAN) used 2.4 vCPU-hours.", "Of these, the runs added for the analysis of the band edges (methods run: r²SCAN) used 2.5 vCPU-hours.", "A calculation may also rest on runs that weren't added for it."]}}